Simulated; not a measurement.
{"formula": "AgPbMn2Cl8", "space_group": "P-1", "property": "relaxed structure and formation energy", "method": {"name": "r²SCAN+U+rVV10 (U = 1.7 eV on Mn)", "program": "dft", "known_error": "On oxides and halides with a U in our tests, it missed measured formation enthalpies by 0.03 eV per atom and volumes by 2% on average. Its competing phases and elements may have used any of our builds. Put on one zero, their energies agreed within 0.13 meV per atom in nine of ten, but about one magnetic run in fifty ended in another state."}, "notes": ["The values with spin–orbit coupling rest on a further run, with no atom moved and the spins started along c. All the others leave it out. In our tests on four compounds of Pb, formation energies lay 0.12 eV per atom below measured enthalpies on average without the coupling, and 0.03 below with it.", "The hull is built from a list of measured and predicted phases of these elements, in the same method. Most of those were relaxed by a learned potential and then loosely by DFT, which in a few left the potential's cell as it was.", "The energies of the metals with a U, and of O₂, F₂ and Cl₂, each have a shift that is fitted to measured formation enthalpies.", "The states at the Fermi level are averaged over about 0.1 eV.", "A label such as Cl1 counts that element's sites, in the structure's order.", "The formation energy is relative to fcc Ag, fcc Pb, Mn's fitted energy and Cl₂'s fitted energy.", "Our list of phases has no other structure of this formula, so none was compared.", "r²SCAN+U+rVV10 can choose the wrong magnetic order, or give one to a crystal that really has none."], "caution": "Some of these results are doubtful; see the notes after them.", "structure": {"cell": {"a": 6.013, "b": 6.35, "c": 7.649, "alpha": 89.84, "beta": 90.02, "gamma": 88.74}, "sites": [["Ag", "1a", 0, 0, 0], ["Pb", "1b", 0, 0, 0.5], ["Mn", "2i", 0.4996, 0.4999, 0.2397], ["Cl", "2i", 0.2608, 0.8209, 0.2297], ["Cl", "2i", 0.2635, 0.8212, 0.7686], ["Cl", "2i", 0.2782, 0.3615, 0.5], ["Cl", "2i", 0.2696, 0.3458, 0.9995]], "relaxed_in": "r²SCAN+U+rVV10 (U = 1.7 eV on Mn)", "before_relaxation": {"source": "a calculated one from the Alexandria database", "space_group": "P-1", "cell": {"a": 6.185, "b": 6.327, "c": 8.431, "alpha": 84.38, "beta": 84.18, "gamma": 83.94}, "sites": [["Ag", "1a", 0, 0, 0], ["Pb", "1b", 0, 0, 0.5], ["Mn", "2i", 0.4661, 0.471, 0.2116], ["Cl", "2i", 0.2341, 0.798, 0.2289], ["Cl", "2i", 0.2423, 0.8087, 0.7654], ["Cl", "2i", 0.2942, 0.3349, 0.454], ["Cl", "2i", 0.3001, 0.341, 0.9898]]}}, "values": {"formation_energy_eV_per_atom": -1.243, "energy_above_hull_meV_per_atom": 48, "band_gap_eV": 0.0, "states_at_fermi_level_per_eV_per_atom": 0.32, "unenhanced_sommerfeld_coefficient_mJ_per_K2_per_mol_of_atoms": 0.75, "density_g_per_cm3": 4.03, "volume_Å3_per_atom": 24.33, "magnetic_order": "ferromagnetic", "kind_of_order_is_decided_in_this_method": true, "net_moment_μB_per_formula_unit": 9.0, "formation_energy_with_spin_orbit_eV_per_atom": -1.217, "band_gap_with_spin_orbit_eV": 0.0, "states_at_fermi_level_with_spin_orbit_per_eV_per_atom": 0.32, "dimensions_of_bonding": 3, "is_polar": false, "nearest_neighbours_Å": {"Mn–Cl": 2.46, "Ag–Cl": 2.6, "Pb–Cl": 2.82}, "neighbours": {"Ag": "6 Cl (2 at 2.60, 2 at 2.62 and 2 at 2.76 Å) [AgCl₆ octahedron, angles 85 to 95°]", "Pb": "6 Cl (4 at 2.82 and 2 at 2.87 Å) [PbCl₆ octahedron, angles 86 to 94°]", "Mn": "6 Cl at 2.46 to 2.57 Å [MnCl₆ octahedron, angles 78 to 98°]", "Cl1 and Cl2": "1 Mn at 2.46 to 2.47 Å, 1 Ag at 2.60 to 2.62 Å and 1 Pb at 2.82 Å", "Cl3": "2 Mn at 2.56 and 2.57 Å (102° apart) and 1 Pb at 2.87 Å", "Cl4": "2 Mn at 2.51 Å and 1 Ag at 2.76 Å"}, "shortest_distances_of_other_pairs_Å": {"Mn–Mn": 3.67, "Ag–Pb": 3.82}, "lowest_mixture_of_other_formulas": [{"formula": "MnCl2", "space_group": "R-3m", "share_of_atoms": 0.417, "formation_energy_eV_per_atom": -1.635, "structure_is_from": "the Materials Project"}, {"formula": "PbCl2", "space_group": "Pnma", "share_of_atoms": 0.25, "formation_energy_eV_per_atom": -1.389, "structure_is_from": "the Materials Project"}, {"formula": "Ag3Cl5", "space_group": "C2/m", "share_of_atoms": 0.222, "formation_energy_eV_per_atom": -0.551, "structure_is_by_analogy": true}, {"formula": "MnCl3", "space_group": "P-1", "share_of_atoms": 0.111, "formation_energy_eV_per_atom": -1.253, "structure_is_by_analogy": true}], "energy_above_that_mixture_meV_per_atom": 48}, "notes_on_the_results": {"notes": ["DFT reaches this structure both by itself and after a learned potential has taken the relaxation's first steps. No distortion of lower symmetry was looked for, except any that an order of spins or orbitals brings, so the crystal may be unstable against one.", "The crystal's relaxation moved far from the starting structure.", "The crystal's structure is within 0.1 Å of space group P2/m.", "Through its 6 Cl, Ag shares edges with 2 Pb, and corners with 8 Mn. Through its 6 Cl, Pb shares edges with 2 Ag, and corners with 8 Mn. Through its 6 Cl, Mn shares edges with 2 Mn, and corners with 4 Ag and 4 Pb.", "Occupations of the d shells' natural orbitals, out of 1 for each spin, with U = 1.7 eV on Mn: Mn, majority 1.00 × 3, 0.98, 0.93 and minority 0.11, 0.10, 0.03 × 2, 0.02.", "The electrons with a U may settle in several states, and this is the lowest that a search found in this cell.", "Its Fermi level lies about 0.3 eV below a gap of about 3.3 eV, with 1 hole between them for every 12 atoms.", "The crystal comes out as a metal with its U, which suits insulators: a U favours moments, and an order of charges or orbitals that would open a gap can be missed."]}, "run_times": {"relaxation_and_ground_state": ["The learned potential PET-OMat, first guess at the structure, which DFT may not use (12 atoms): 10 s on 4 vCPUs (AMD EPYC).", "r²SCAN+U+rVV10 single point, 30 runs (spin-polarised): from 8 s (12 atoms, 32 k-points) to 44 s (24 atoms, 60 k-points, light settings) on 16 vCPUs (Intel Xeon), summing to 11 min.", "r²SCAN+U+rVV10 single point, 2 runs (12 atoms, 3×3×3 k-mesh, spin-polarised, light settings): 13 to 20 s each on 4 vCPUs (Intel Xeon).", "r²SCAN+U+rVV10 search for the lowest filling of the orbitals, 3 runs (12 atoms, 8 k-points, spin-polarised, light settings): 36 to 85 s each on 4 vCPUs (Intel Xeon), summing to 2.7 min.", "r²SCAN+U+rVV10 relaxation, 9 runs (spin-polarised): from 18 s (12 atoms, 60 k-points, 2 steps) to 2.3 min (12 atoms, 120 k-points, 13 steps) on 16 vCPUs (Intel Xeon), summing to 12 min.", "r²SCAN+U+rVV10 single point with band energies, 2 runs (12 atoms, 320 k-points, spin-polarised): 51 s (bands at 14 k-points) and 83 s (bands at 394 k-points) on 16 vCPUs (Intel Xeon).", "r²SCAN+U+rVV10 single point with density of states (12 atoms, 64 k-points, 512-point k-mesh for the density of states, spin-polarised): 54 s on 16 vCPUs (Intel Xeon).", "r²SCAN+U+rVV10+SOC single point with density of states (12 atoms, 64 k-points, 512-point k-mesh for the density of states): 2.4 min on 16 vCPUs (Intel Xeon).", "Together these used 8.0 vCPU-hours."]}}